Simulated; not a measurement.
{"formula": "LaRhIr", "space_group": "Imma", "property": "orbital make-up of the electronic states", "method": {"name": "r²SCAN, with Löwdin's projections of the states", "program": "our DFT code", "known_error": "In our tests on 61 crystals, our DFT code and VASP agreed within 0.05 eV on a centre and 1 point on a share nine times in ten, but another choice of orbitals often changes a share by 10 to 60% of itself, and typically moves a centre by 0.1 eV, or by 0.3 for an early metal's d and 0.7 for a metal's p."}, "notes": ["Our DFT code projects the states on free atoms' orbitals, made orthogonal by Löwdin's method, and our own script averages over energy, so counts and shares are approximate.", "A shell's centre is the mean energy of the middle 80% of its filled states, over all its element's atoms, and its marks are the means around their 10% and 90% points. Its count includes its share of the bonds, so a formally empty shell has one too.", "Energies are from the Fermi level, and states are counted down to −12 eV, or −17 for La 5d. A shell may have gaps between its marks, so its centre is a mean and needn't be a level. Weight in a distant band can pull a mark far out, and the centre too.", "Densities of states are of both spins, and are converged to about 5%, except beside narrow peaks and in dips. Those at the Fermi level are averaged over about 0.1 eV, so beside a steep edge they take in its tail.", "The rest of the states lies in shells that aren't named, such as most elements' outer s, or in no orbital, as between the atoms. Most metals' empty p shells aren't projected on, so their neighbours' counts and shares take in part of that weight.", "The d shell of La is wide enough to take in part of the neighbours' states, so its weight in the filled states and at the Fermi level can be too high.", "The f shell of La is empty in the free atom, so its count is mixed in from other states, and its weight in the filled states and at the Fermi level depends much on the projection.", "These states are calculated without spin–orbit coupling, which would split Ir 5d."], "values": {"filled_shells": {"La 5d": {"electrons_per_atom": 2.2, "centre_eV": -2.86, "lower_mark_eV": -5.1, "upper_mark_eV": -0.8}, "La 4f": {"electrons_per_atom": 0.3, "centre_eV": -1.91, "lower_mark_eV": -4.0, "upper_mark_eV": -0.5}, "Rh 4d": {"electrons_per_atom": 8.2, "centre_eV": -2.4, "lower_mark_eV": -4.3, "upper_mark_eV": -0.7}, "Ir 5d": {"electrons_per_atom": 7.9, "centre_eV": -2.61, "lower_mark_eV": -4.5, "upper_mark_eV": -0.7}}, "states_at_the_fermi_level_per_eV_per_atom": 0.41, "mean_states_per_eV_per_atom_in_ranges_from_the_fermi_level": {"−1.5 to 0 eV": 1.28, "−0.3 to 0 eV": 0.72, "0 to 0.3 eV": 0.39, "0 to 1.5 eV": 0.54}, "shares_at_the_fermi_level_percent": {"Ir 5d": 43, "Rh 4d": 30, "La 5d": 16, "La 4f": 3, "the rest": 8}, "states_at_the_fermi_level_per_eV_per_atom_of_its_element": {"La 5d": 0.19, "La 4f": 0.031, "Rh 4d": 0.37, "Ir 5d": 0.53}}, "structure": {"cell": {"a": 5.406, "b": 5.431, "c": 7.706}, "sites": [["La", "4e", 0, 0.25, 0.6241], ["Rh", "4a", 0, 0, 0], ["Ir", "4c", 0.25, 0.25, 0.25]], "relaxed_in": "r²SCAN", "starting_structure": "a calculated one from the Open Quantum Materials Database"}, "ground_state": {"method": "r²SCAN", "program": "our DFT code", "energy_above_hull_meV_per_atom": 0, "magnetic_order": "none"}, "notes_on_the_results": {"notes": ["Within 1.5 eV of the Fermi level the density of states, per eV and atom and averaged over about 0.1 eV, is highest (2.65) at −1.00 eV. It stays above half of that from −1.28 to −0.78 eV. Within 1.5 eV of the Fermi level it is lowest (0.33) at +1.35 eV."]}, "run_times": {"this_property": ["Our DFT code, r²SCAN single point with density of states (6 atoms, 9×9×9 k-mesh, 17×17×17 k-mesh for the density of states): 27 s on 16 vCPUs (AMD EPYC)."]}}